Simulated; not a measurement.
{"formula": "Lu2CCl2", "space_group": "R-3m", "property": "lattice thermal conductivity", "of": {"temperature_K": 600}, "method": {"name": "the phonons' Boltzmann equation with three-phonon, four-phonon and isotope scattering, and wave-like tunnelling between branches, on forces from r²SCAN+rVV10", "program": "The DFT code, phono3py 4.13 and FourPhonon 1.3, with our own scripts for the force constants", "known_error": "In our test of r²SCAN+rVV10 near 300 K on 14 crystals of layers or chains, and none of molecules, it was typically a factor of 1.4 from the measured value, and mostly too high."}, "notes": ["The crystal is taken as perfectly ordered, and any mixing of its elements on one kind of site, as in a solid solution, would usually lower the conductivity, and greatly if their masses differ widely.", "The conductivity is a mean over directions, for the perfect lattice as it is at 0 K, whether or not that survives to this temperature.", "The force constants were fitted to the forces in 114 randomly displaced supercells, with Born charges found by perturbation theory with r²SCAN.", "The strongest bonds set the cubic forces' share, which says little of a loosely held atom.", "The carriers' medians are weighted by the heat that each mode carries, and that of the free path needn't be the product of the other two. These medians follow whichever modes still carry the heat, so more scattering can raise them.", "Branches are counted from the lowest at each wavevector.", "The phonons' mesh has 2,601 wavevectors, and a listed mode's share of the heat is that of all its equivalent wavevectors together. The modes nearest Γ also stand for the longer waves that the mesh misses, so their shares, and those of the lowest frequencies, depend on the mesh.", "Tunnelling between branches is in the conductivity, and is left out of the shares of the heat and of the medians.", "Wavevectors q are in the reciprocal axes of the conventional cell.", "The remaining notes are on the crystal's structure and ground state.", "The gap in r²SCAN+rVV10 is typically 20 to 30% too narrow, by our tests."], "caution": "Some of these results are doubtful; see the notes after them.", "structure": {"cell": {"a": 3.577, "c": 27.098}, "sites": [["Lu", "6c", 0, 0, 0.3809], ["C", "3a", 0, 0, 0], ["Cl", "6c", 0, 0, 0.2223]], "relaxed_in": "r²SCAN+rVV10", "starting_structure": "a calculated one from the Materials Project"}, "values": {"conductivity_W_per_m_K": 4.4, "conductivity_by_axis_W_per_m_K": null, "isotopically_pure_conductivity_W_per_m_K": 4.4, "conductivity_in_100_nm_grains_W_per_m_K": 3.3, "frequency_below_which_heat_is_carried_in_100_nm_grains_cm-1": {"50%": 76, "90%": 183}, "percent_of_heat_by_the_lowest_three_branches_in_100_nm_grains": 69, "lattice_thermal_diffusivity_mm2_per_s": 2.2, "isochoric_heat_capacity_MJ_per_m3_K": 2.0, "heat_carriers": {"median_free_path_nm": 25, "median_speed_km_per_s": 2.4, "median_lifetime_ps": 7.4, "percent_of_heat_capacity_that_carries_half_the_heat": 1.7}, "frequency_below_which_heat_is_carried_cm-1": {"50%": 59, "90%": 166}, "percent_of_heat_by_frequency_cm-1": {"0 to 25": 15, "25 to 50": 27, "50 to 75": 16, "75 to 100": 15, "100 to 125": 10, "125 to 150": 4, "150 to 175": 3, "175 to 200": 4, "200 to 225": 1, "over 225": 4}, "percent_of_heat_by_branch": {"1": 21, "2": 20, "3": 34, "4": 8, "5": 4, "6": 2, "7 to 15": 11}, "modes_that_carry_the_most_heat": [{"branch": 3, "at": "q = (1/17, 0, 0)", "equivalent_wavevectors": 6, "frequency_cm-1": 31, "speed_km_per_s": 4.7, "lifetime_ps": 28, "percent_of_heat": 3.0}, {"branch": 3, "at": "q = (1/17, 0, 1/3)", "equivalent_wavevectors": 6, "frequency_cm-1": 31, "speed_km_per_s": 4.7, "lifetime_ps": 31, "percent_of_heat": 2.6}, {"branch": 3, "at": "q = (0, 1/17, 1/3)", "equivalent_wavevectors": 6, "frequency_cm-1": 32, "speed_km_per_s": 4.7, "lifetime_ps": 24, "percent_of_heat": 2.0}, {"branch": 3, "at": "q = (1/17, 0, 2/3)", "equivalent_wavevectors": 6, "frequency_cm-1": 32, "speed_km_per_s": 4.5, "lifetime_ps": 30, "percent_of_heat": 1.7}, {"branch": 2, "at": "q = (1/17, 0, 0)", "equivalent_wavevectors": 6, "frequency_cm-1": 19, "speed_km_per_s": 2.9, "lifetime_ps": 42, "percent_of_heat": 1.7}, {"branch": 2, "at": "q = (0, 1/17, 1/3)", "equivalent_wavevectors": 6, "frequency_cm-1": 19, "speed_km_per_s": 2.8, "lifetime_ps": 51, "percent_of_heat": 1.6}, {"branch": 3, "at": "q = (1/17, 1/17, 1/3)", "equivalent_wavevectors": 12, "frequency_cm-1": 52, "speed_km_per_s": 4.4, "lifetime_ps": 12, "percent_of_heat": 1.4}, {"branch": 3, "at": "q = (1/17, 0, 1)", "equivalent_wavevectors": 6, "frequency_cm-1": 33, "speed_km_per_s": 4.2, "lifetime_ps": 26, "percent_of_heat": 1.3}], "heat_capacity_weighted_anharmonic_linewidth_percent_of_frequency": 3.2, "cubic_forces_at_classical_thermal_displacements_percent_of_harmonic": 23, "four_phonon_percent_of_heat_carrying_phonons_scattering": 9, "tunnelling_percent_of_conductivity": 2}, "ground_state": {"method": "r²SCAN+rVV10", "program": "dft", "energy_above_hull_meV_per_atom": 0, "magnetic_order": "none"}, "notes_on_the_results": {"notes": ["The values by direction aren't settled, since the mesh of phonons is too coarse for them.", "The conductivity would be 14% higher without four-phonon scattering, and 5% lower in the relaxation-time approximation.", "Our own correction for the longest sound waves, which phono3py's mesh samples poorly, gives 7% of the conductivity.", "The grains' walls are taken to scatter every phonon. The conductivity in grains includes 0.10 W/(m K) of tunnelling, which was calculated again with the walls' scattering added to the modes' widths.", "By the fitted force constants, the lowest optical mode at Γ is 92 cm⁻¹, moving the atoms mostly perpendicular to c, with 85% of its kinetic energy on Lu and 15% on Cl; and the lowest mode of the waves that double the cell, at q = (0, 0, 3/2), is 15 cm⁻¹, moving the atoms mostly perpendicular to c, with 83% of its kinetic energy on Lu and 15% on Cl. Under 40 cm⁻¹ the fit can be off by tens of cm⁻¹, and can hide a weak instability. A mode can be low because its atoms are heavy, so these shares needn't show which atom is held most loosely.", "A separate calculation of its harmonic spectrum, by frozen waves, found no imaginary mode at its own wavevectors."]}, "run_times": {"this_property": ["Drawing of randomly displaced supercells: 1 s on 4 vCPUs (AMD EPYC).", "r²SCAN+rVV10 single point, 86 runs: from 11 s (20 atoms, 18 k-points) to 32 s (30 atoms, 10 k-points) on 4 vCPUs (AMD EPYC), summing to 30 min.", "r²SCAN+rVV10 single point, 32 runs: from 8 s (30 atoms, 12 k-points) to 26 s (30 atoms, 42 k-points) on 16 vCPUs, summing to 6.6 min.", "r²SCAN DFPT permittivity and Born charges with their ground state (5 atoms, 338 k-points, further k-points of its own for the field's response): 34 s on 16 vCPUs (AMD EPYC).", "phono3py and FourPhonon, phonon Boltzmann transport with three-phonon scattering and randomly sampled four-phonon processes, after a fit of force constants to given forces (5 atoms, 2,601 three-phonon q-points): 3.9 min on 16 vCPUs (AMD EPYC).", "Together these used 5.0 vCPU-hours."]}}